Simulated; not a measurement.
{"formula": "Li5Zn2Al2", "space_group": "P-3m1", "property": "orbital make-up of the electronic states", "method": {"name": "r²SCAN, with Löwdin's projections of the states", "program": "our DFT code", "known_error": "In our tests on 61 crystals, our DFT code and VASP agreed within 0.05 eV on a centre and 1 point on a share nine times in ten, but another choice of orbitals often changes a share by 10 to 60% of itself, and typically moves a centre by 0.1 eV, or by 0.3 for an early metal's d and 0.7 for a metal's p."}, "notes": ["Our DFT code projects the states on free atoms' orbitals, made orthogonal by Löwdin's method, and our own script averages over energy, so counts and shares are approximate.", "A shell's centre is the mean energy of the middle 80% of its filled states, over all its element's atoms, and its marks are the means around their 10% and 90% points. Its count includes its share of the bonds, so a formally empty shell has one too.", "In our tests against measurement (in arXiv:1505.05245 and arXiv:2007.11150), r²SCAN put the d states of Zn and Cd 1.6 to 3.2 eV too high.", "Energies are from the Fermi level, and states are counted down to −17 eV. A shell may have gaps between its marks, so its centre is a mean and needn't be a level. Weight in a distant band can pull a mark far out, and the centre too.", "Densities of states are of both spins, and are converged to about 5%, except beside narrow peaks and in dips. Those at the Fermi level are averaged over about 0.1 eV, so beside a steep edge they take in its tail."], "caution": "Some of these results are doubtful; see the notes after them.", "structure": {"cell": {"a": 4.378, "c": 8.197}, "sites": [["Li", "1a", 0, 0, 0], ["Li", "2d", "1/3", "2/3", 0.1287], ["Li", "2d", "1/3", "2/3", 0.4551], ["Zn", "2d", "1/3", "2/3", 0.7725], ["Al", "2c", 0, 0, 0.3289]], "relaxed_in": "r²SCAN", "starting_structure": "a calculated one, made by putting other elements into a structure from the Materials Project or the Crystallography Open Database and relaxing it with the learned potential PET-OMat"}, "values": {"filled_shells": {"Zn 3d": {"electrons_per_atom": 10.0, "centre_eV": -7.33, "lower_mark_eV": -7.5, "upper_mark_eV": -7.2}, "Al 3p": {"electrons_per_atom": 3.2, "centre_eV": -2.26, "lower_mark_eV": -5.4, "upper_mark_eV": -0.5}}, "states_at_the_fermi_level_per_eV_per_atom": 0.26, "mean_states_per_eV_per_atom_in_ranges_from_the_fermi_level": {"−1.5 to 0 eV": 0.32, "−0.3 to 0 eV": 0.25, "0 to 0.3 eV": 0.26, "0 to 1.5 eV": 0.18}, "shares_at_the_fermi_level_percent": {"Al 3p": 50, "Zn 3d": 1, "the rest": 49}, "states_at_the_fermi_level_per_eV_per_atom_of_its_element": {"Zn 3d": 0.007, "Al 3p": 0.59}}, "ground_state": {"method": "r²SCAN", "program": "our DFT code", "energy_above_hull_meV_per_atom": 2, "magnetic_order": "none"}, "repeats": [{"of": "the analysis of the shells", "report": ["Our own script projected VASP's r²SCAN states of our DFT code's structure on free atoms' orbitals, made orthogonal by Löwdin's method, so counts and shares are approximate.", "Filled states per atom, of the shells that this analysis covers, with their centre, and in brackets their mean energies around the 10% and the 90% mark: Zn 3d, 10.0 electrons at −7.34 eV (−7.50 to −7.23); Al 3p, 3.2 electrons at −2.24 eV (−5.37 to −0.48).", "Energies are from the Fermi level, and states are counted down to −17 eV. A shell may have gaps between its marks, and a little weight in a distant band can pull either one far out."]}, {"of": "the analysis of the Fermi level", "report": ["Our own script projected VASP's r²SCAN states of our DFT code's structure on free atoms' orbitals, made orthogonal by Löwdin's method, so counts and shares are approximate.", "States at the Fermi level, per eV and per atom of each element: Zn 3d 0.006 and Al 3p 0.576. So the states there are 1% Zn 3d, 50% Al 3p and 49% in other orbitals.", "All the states, of both spins, per eV and atom: 0.254 at the Fermi level. Below it they average 0.252 over 0.3 eV and 0.321 over 1.5 eV, and above it 0.259 and 0.176.", "Within 1.5 eV of the Fermi level, and averaged over about 0.1 eV, that density is highest (0.39) at −1.45 eV, and stays above half of that from −2.58 to +0.53 eV, which reaches beyond those 1.5 eV. It is lowest (0.12) at +1.45 eV."]}], "notes_on_the_results": {"notes": ["Within 1.5 eV of the Fermi level the density of states, per eV and atom and averaged over about 0.1 eV, is highest (0.39) at −1.45 eV. It stays above half of that from −2.58 to +0.53 eV, which reaches beyond those 1.5 eV. Within 1.5 eV of the Fermi level it is lowest (0.12) at the upper end of that range.", "The rest of the states lies in shells that aren't named, such as most elements' outer s, or in no orbital, as between the atoms. At the Fermi level it is so large that the named shells are a poor description. Most metals' empty p shells aren't projected on, so their neighbours' counts and shares take in part of that weight."]}, "run_times": {"this_property": ["Our DFT code, r²SCAN single point with density of states (9 atoms, 405 k-points, 2,312-point k-mesh for the density of states): 26 s on 16 vCPUs (Intel Xeon)."]}}